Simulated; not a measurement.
{"formula": "CaAuAs", "space_group": "P6_3/mmc", "property": "lattice thermal conductivity", "of": {"temperature_K": 600}, "method": {"name": "the phonons' Boltzmann equation with three-phonon, four-phonon and isotope scattering but none by electrons, and wave-like tunnelling between branches, on forces from r²SCAN", "program": "The DFT code, phono3py 4.13 and FourPhonon 1.3, with our own scripts for the force constants", "known_error": "In our tests near 300 K, some in PBEsol, crystals that were too anharmonic for this method or had imaginary modes came out at 0.3 to 4 times the measured value."}, "notes": ["The crystal is taken as perfectly ordered, and any mixing of its elements on one kind of site, as in a solid solution, would usually lower the conductivity, and greatly if their masses differ widely.", "In r²SCAN the crystal has no gap, or one of under 0.1 eV. Heat that electrons carry, which is most of a good metal's, is left out, and so is their scattering of phonons. In our test, InAs, InSb and black phosphorus, whose calculated gaps are under 0.1 eV, came within 13% of their measured conductivities. Cu, TiC and θ-TaN came within 15% of the lattice's part in published calculations that have that scattering, but W was 4 times as high. Al was about 2 to 3.5 times as high as published even without it. TiN, HfN, TaC and NbC, which were checked for their high values, were 4 to 9 times as high as published lattice parts.", "The supercells' electrons are smeared by 0.2 eV, which weakens any anomaly that comes from the Fermi surface.", "Wavevectors q are in the reciprocal axes of the conventional cell.", "The values leave out spin–orbit coupling."], "caution": "Some of these results are doubtful; see the notes after them.", "structure": {"cell": {"a": 4.411, "c": 7.968}, "sites": [["Ca", "2a", 0, 0, 0], ["Au", "2c", "1/3", "2/3", 0.25], ["As", "2d", "1/3", "2/3", 0.75]], "relaxed_in": "r²SCAN", "starting_structure": "a calculated one from the Alexandria database"}, "values": {"conductivity_W_per_m_K": null}, "ground_state": {"method": "r²SCAN", "program": "dft", "energy_above_hull_meV_per_atom": 0, "magnetic_order": "none"}, "notes_on_the_results": {"notes": ["The conductivity isn't settled, since in displacements as large as thermal motion's at 600 K the cubic forces are 35.0% of the harmonic ones, and we trust force constants of the lattice at rest only up to 30%. The fitted force constants give no imaginary phonon.", "Its phonons' widths are on average 8.4% of their frequencies, where we trust this perturbation theory only up to 8%. The solution itself came to 0.79 W/(m K), as a mean over directions. That and the figures below may be far off, and count as no values. In our tests, crystals that were too anharmonic mostly came out at 0.4 to 0.9 times their measured conductivities, but CuI at 4 times. The force constants were fitted to the forces in 92 randomly displaced supercells, without the long-range forces of Born charges, which need a gap.", "By direction, the solution came to 0.95 W/(m K) in the plane of a and b, and 0.47 along c.", "The heat capacity is 1.84 MJ/(m³ K). In displacements as large as classical thermal motion's, the cubic forces are 35% of the harmonic ones. The strongest bonds set that figure, which says little of a loosely held atom. Over all the modes, most of which carry little heat, the phonons' widths are on average 8.4% of their frequencies. Four-phonon collisions make 33% of the scattering of those that carry the heat.", "Half of the heat is carried by phonons below 35 cm⁻¹, and nine tenths below 136, in a spectrum that reaches 228 and whose widest gap runs from 98 to 122. Half is carried by free paths of over 7.0 nm, in modes that hold 1.1% of the heat capacity. Half is carried by phonons that are faster than 1.7 km/s, and half by those that live longer than 4.1 ps. These medians follow whichever modes still carry the heat, so more scattering can raise them. Those figures are of the mean over directions. In the worst one, half of the heat is carried by modes that hold 0.84% of the heat capacity, and the carriers' velocities have a median component that way of 1.1 km/s, and their lifetimes a median of 3.5 ps. In the best, those are 0.51%, 1.4 km/s and 4.2 ps.", "By frequency, in steps of 20 cm⁻¹ from zero, the shares of the heat are 12, 43, 18, 13, 3, 0, 2, 2, 2 and 3%, with 3% above 200. By branch, counted from the lowest at each wavevector, the first 6 carry 15, 22, 27, 4, 5 and 8%, and the other 12 together 19%.", "These are the 8 modes with the largest shares of the heat on this mesh of 2,025 wavevectors, each with its number of equivalent wavevectors, its frequency, speed and lifetime, and their joint share: branch 3 at q = (1/15, 0, 0), ×6, 26 cm⁻¹, 4.3 km/s, 26 ps, 12.5%; branch 3 at q = (1/15, 0, 1/9), ×12, 28 cm⁻¹, 3.9 km/s, 12 ps, 7.7%; branch 2 at q = (1/15, 0, 0), ×6, 12 cm⁻¹, 2.0 km/s, 27 ps, 2.7%; branch 1 at q = (1/15, 0, 1/9), ×12, 15 cm⁻¹, 1.9 km/s, 15 ps, 2.2%; branch 1 at q = (1/15, 0, 0), ×6, 10 cm⁻¹, 1.8 km/s, 26 ps, 2.0%; branch 2 at q = (1/15, 1/15, 1/9), ×12, 22 cm⁻¹, 1.9 km/s, 14 ps, 1.6%; branch 6 at q = (2/15, 1/15, 1/9), ×24, 62 cm⁻¹, 2.8 km/s, 3.4 ps, 1.6%; branch 3 at q = (1/15, 0, 2/9), ×12, 34 cm⁻¹, 3.0 km/s, 5.1 ps, 1.5%. The modes nearest Γ also stand for the longer waves that the mesh misses, so their shares, and those of the lowest frequencies, depend on the mesh. The four-phonon rates are sampled at random, so the lifetime and share of a mode that is scattered mostly that way can be far off.", "It would be 56% higher without four-phonon scattering, the same with one isotope of each element, and the same by relaxation times. Tunnelling between modes gives 12% of it, or 0.09 W/(m K), which is left out of the shares of the heat above. Our own correction for the longest sound waves, which phono3py's mesh samples poorly, gives 11% of the conductivity. In grains of 100 nm, whose walls scatter every phonon, it is 0.66 W/(m K), or 84% as much. That includes 0.09 W/(m K) of tunnelling, which was calculated again with the walls' scattering added to the modes' widths. Of the heat in those grains, tunnelling aside, half is carried below 44 cm⁻¹ and nine tenths below 157, and the lowest three branches carry 57%. With tunnelling, the conductivity within such a grain is 0.78 W/(m K) along a, 0.78 along b and 0.41 along c. Tunnelling isn't calculated again for the mean values without four-phonon scattering and with one isotope of each element, but is held at 0.09 W/(m K).", "By the fitted force constants, the lowest optical mode at Γ is 31 cm⁻¹, moving the atoms mostly along c, with 67% of its kinetic energy on As and 31% on Au; and the lowest mode of the waves that double the cell, at A, is 34 cm⁻¹, moving the atoms mostly perpendicular to c, with 69% of its kinetic energy on Au and 23% on As. Under 40 cm⁻¹ the fit can be off by tens of cm⁻¹, and can hide a weak instability. A mode can be low because its atoms are heavy, so these shares needn't show which atom is held most loosely.", "At 600 K its phonons are strongly damped. Heat then also shifts their frequencies, which is left out, and can change the value by a third or more.", "A separate calculation of its harmonic spectrum, by frozen waves, found no imaginary mode at its own wavevectors.", "The remaining notes are on the crystal's structure and ground state.", "The crystal's relaxation began in space group P6_3mc with 6 atoms in the primitive cell, and ended within 0.03 Å of the higher symmetry of space group P6_3/mmc."]}, "run_times": {"this_property": ["Drawing of randomly displaced supercells: 1 s on 4 vCPUs (AMD EPYC).", "r²SCAN single point, 94 runs: from 12 s (24 atoms, 36 k-points) to 55 s (30 atoms, 80 k-points) on 16 vCPUs (AMD EPYC), summing to 34 min.", "r²SCAN single point, 2 runs (18 atoms, 36 k-points): 23 s each on 4 vCPUs (AMD EPYC).", "phono3py and FourPhonon, phonon Boltzmann transport with three-phonon scattering and randomly sampled four-phonon processes, after a fit of force constants to given forces (6 atoms, 2,025 three-phonon q-points): 3.1 min on 16 vCPUs (AMD EPYC).", "Together these used 10 vCPU-hours."]}}